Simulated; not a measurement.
{"formula": "Zr3Zn2Al", "space_group": "Cmmm", "property": "optical response and colour of a metal", "method": {"name": "r²SCAN", "program": "dft", "known_error": "In our tests on 21 metals, its reflectance near 633 nm missed the measured one by 4 percentage points in the median, but by 19 to 28 in copper, TiN and AuAl₂, and in an earlier test by 38 in VN."}, "notes": ["The spectrum is that of independent particles, without local fields or spin–orbit coupling. The free electrons' damping isn't calculated, but taken as 0.1 eV. The transitions between bands are smeared by 0.1 eV, and their lifetimes, which would smooth peaks and dips, are left out.", "A reflectance is a flat surface's at normal incidence, and the colour is that of its mirror reflection in daylight. They and ε are means over polarisations. The film is free-standing and has that mean ε, and the sunlight is AM1.5G. The sphere is far smaller than the wavelength, and a value for a range is a mean over photon energy.", "The lowest plasmon is taken as the first energy at which ε₁ rises through zero with an ε₂ under 2, or under 5 if that zero is sharp. The strongest peak of energy loss can lie far higher. Over 8 eV ε₁ often grazes zero, so the plasmon can be many eV wide, and another zero could have counted. Its energy hasn't been tested against measurement."], "structure": {"cell": {"a": 4.867, "b": 14.549, "c": 3.169}, "sites": [["Zr", "2a", 0, 0, 0], ["Zr", "4i", 0, 0.3307, 0], ["Zn", "4j", 0, 0.1666, 0.5], ["Al", "2c", 0.5, 0, 0.5]], "relaxed_in": "r²SCAN", "starting_structure": "a calculated one from the Alexandria database"}, "values": {"unscreened_plasma_energy_of_free_electrons_eV": 3.18, "least_unscreened_plasma_energy_over_polarisations_eV": 2.43, "polarisation_of_plasmon_and_onset": "along c", "lowest_plasmon_eV": 15.62, "interband_onset_eV": null, "reflectance_percent": {"450 nm": 56, "550 nm": 56, "633 nm": 57, "650 nm": 58}, "permittivity_at_633_nm": {"ε1": 1.3, "ε2": 26}, "interband_ε2": {"0.5 eV": 29, "0.75 eV": 25, "1 eV": 25, "1.25 eV": 29, "1.5 eV": 29, "2 eV": 26, "3 eV": 15, "5 eV": 7.3}, "colour_CIELAB": {"L*": 80, "a*": 1, "b*": 1, "C*": 1}, "sunlight_absorbed_by_an_opaque_piece_percent": 44, "daylight_through_a_10_nm_film_percent": 19, "width_of_hyperbolic_range_eV": 0.0, "absorption_of_a_small_sphere_in_water_um2_per_um3": {"400 to 700 nm": 13, "700 to 1350 nm": 3.9}, "mean_interband_ε2_from_800_to_2500_nm": 27}, "ground_state": {"method": "r²SCAN", "program": "dft", "energy_above_hull_meV_per_atom": 71, "magnetic_order": "none"}, "notes_on_the_results": {"notes": ["The free electrons' plasma energy is 3.18 eV (2.4 along a, 2.8 along b and 4.1 along c). The plasmon is given for light polarised along c, where the crystal conducts best. That polarisation's ε₁ first rises through zero at 0.79 eV, but with an ε₂ of 28 that is too damped to count as a plasmon. The lowest zero that is sharp, or has little loss, is the plasmon at 15.62 eV.", "Up to 8 eV, the mean ε₂ of the transitions between bands has local peaks of 31 at 1.7 eV and 10 at 7.5 eV. For light polarised along c, the ε₂ of the transitions between bands is already over 1 at 0.3 eV, the lowest energy that is looked at, so no onset is given. A clear window, in which it stays under 1 just above the plasmon, is looked for only where the plasmon lies under 5 eV.", "The absorption of a small sphere of it in water has no strong, clear peak between 0.5 and 5 eV, but rises to 68 μm² per μm³ by 5 eV. The sphere's plasmon needs ε₁ near −3.5 and a small ε₂.", "From 5.36 eV to 6.19 eV, ε₁ is negative for one polarisation and positive for another, and that is the widest of several such stretches. But to count as hyperbolic it has to be larger in size than ε₂ in both, and no such range is 0.05 eV wide. Within that stretch it comes nearest at 5.88 eV, where ε is −0.15 + 6.4i along a, 0.60 + 6.3i along b and −0.94 + 5.5i along c."]}, "run_times": {"this_property": ["r²SCAN single point with independent-particle optics (6 atoms, 486 k-points, 82 bands, k·p interpolation between the k-points): 57 s on 4 vCPUs (AMD EPYC)."]}}